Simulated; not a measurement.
{"formula": "Sr2Au6ZnGe", "space_group": "C2/m", "property": "electric field gradients and quadrupole couplings", "method": {"name": "r²SCAN", "program": "dft", "known_error": "These runs use's own PAW data, which differ from the ground state's."}, "notes": ["The gradients are for atoms at rest. Vzz is the tensor's principal value of largest size. A coupling is the size of eQVzz/h, for the isotope's tabulated quadrupole moment Q (Stone, IAEA, INDC(NDS)-0833, 2021). A site's number counts its element's sites in the structure's order.", "Spin–orbit coupling is left out, which can move the gradients at and beside Au. In our tests it moved some heavy elements' by next to nothing, and Bi's in Bi₂Se₃ by over half."], "caution": "Some of these results are doubtful; see the notes after them.", "structure": {"cell": {"a": 12.706, "b": 5.613, "c": 8.734, "beta": 132.22}, "sites": [["Sr", "4i", 0.2503, 0, 0.7921], ["Au", "4i", 0.247, 0, 0.3819], ["Au", "8j", -0.0022, 0.2495, 0.7496], ["Zn", "2a", 0, 0, 0], ["Ge", "2d", 0, 0.5, 0.5]], "relaxed_in": "r²SCAN", "starting_structure": "a calculated one from the Alexandria database"}, "values": {"sites": {"Sr": {"Vzz_1e21_V_per_m2": 1.03, "asymmetry": 0.3, "isotope": "87Sr", "quadrupole_coupling_size_MHz": 7.6, "highest_NQR_line_MHz": 1.26}, "Au1": {"Vzz_1e21_V_per_m2": -22.2, "asymmetry": 0.14, "Vzz_axis": "at 32° to its shortest bond (to Zn)", "isotope": "197Au", "quadrupole_coupling_size_MHz": 294, "highest_NQR_line_MHz": 147}, "Au2": {"Vzz_1e21_V_per_m2": -19.7, "asymmetry": 0.23, "Vzz_axis": "at 33° to its shortest bond (to Zn)", "isotope": "197Au", "quadrupole_coupling_size_MHz": 260, "highest_NQR_line_MHz": 131}, "Zn": {"Vzz_1e21_V_per_m2": -5.89, "asymmetry": 0.21, "isotope": "67Zn", "quadrupole_coupling_size_MHz": 17.4, "highest_NQR_line_MHz": 5.17}, "Ge": {"Vzz_1e21_V_per_m2": -6.1, "asymmetry": 0.16, "isotope": "73Ge", "quadrupole_coupling_size_MHz": 28.9, "highest_NQR_line_MHz": 4.81}}}, "ground_state": {"method": "r²SCAN", "program": "dft", "energy_above_hull_meV_per_atom": 96, "magnetic_order": "none"}, "notes_on_the_results": {"notes": ["By Löwdin's projections in the DFT code, Au1's d orbitals hold 9.73 electrons, and dxy + dx²−y² − (dxz + dyz)/2 − dz² is +0.06, with z along the axis of Vzz; Au2's d orbitals hold 9.70 electrons, and dxy + dx²−y² − (dxz + dyz)/2 − dz² is +0.06, with z along the axis of Vzz. These counts move charge from anions to cations, so they compare only between sites with like neighbours, and to about 0.03 electron. A positive imbalance makes Vzz more positive, but uneven p orbitals, which aren't counted, often outweigh it.", "The gradient at Au1 and Au2 is less sure than the known error says. Those of linear gold(I) were 11 to 38% too small, and those of square-planar gold(III) up to 1.9 mm/s off, most of all where the measured one is near zero.", "At Sr, Zn and Ge, a coarser mesh of k-points may change the gradient by up to a quarter, or by 0.04 × 10²¹ V/m² where it is small."]}, "run_times": {"this_property": ["r²SCAN single point with electric field gradients (10 atoms, 2,025 k-points): 1.8 min on 16 vCPUs (Intel Xeon).", "r²SCAN single point with electric field gradients on a coarser k-mesh as a check (10 atoms, 864 k-points): 1.9 min on 4 vCPUs (Intel Xeon).", "r²SCAN single point (10 atoms, 384 k-points): 11 s on 16 vCPUs (AMD EPYC).", "Together these used 39 vCPU-minutes."]}}